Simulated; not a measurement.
{"formula": "LaAs2", "space_group": "P2_1/c", "property": "doping limits", "method": {"name": "r²SCAN+rVV10 supercells of the charged native defects, at one k-point, corrected for their size, and set against HSE06's band edges", "program": "VASP 6.6.1, with our DFT code for the band edges and the permittivity, and pydefect 0.10.1 for the correction", "known_error": "Where two crystals' limits differed by 0.75 eV or more, the one with the lower value had reached the higher measured carrier density in 26 of 26 p-type pairs, mostly against three oxides, and 36 of 47 n-type ones, and in wide gaps the limits can be too hopeful by 0.7 eV or more."}, "notes": ["The limits are from vacancies of La and As; the vacancy of a whole As₄ group; interstitial La and As; the antisites La on As and As on La. Net charges are in brackets, with any spin. The elements' usual charges are no guide here, so each is taken with its electrons paired at growing charges of both signs, up to one that is too great for it, and beyond 4 only as far as its ions' full charges lead. One that involves only La keeps its usual charge, though. Unpaired electrons are tried where one of those states has a level for them. A listed state needn't be the defect's stable one anywhere in the gap, and at a high charge may include carriers that the host traps beside it. A defect that rebuilds its bonds in a way that wasn't calculated may cost less, which would make a limit too hopeful. No group was calculated as an interstitial. The supercell has 48 atoms, and its images lie 11.0 Å apart. There, at one mean-value k-point, away from Γ, VASP relaxed 99 defect structures with PBEsol, and then, with r²SCAN+rVV10, each defect's best at each charge that it held. A relaxation stops, often at its first step in the second functional, once it is predicted to gain under 4 meV more in the first or 8 meV in the second, and that gain is counted. One that runs out of steps may have up to 50 meV left. The size correction (after Kumagai and Oba) uses a static permittivity of 19 to 27 by axis.", "A limit is the Fermi level at which the first of these native defects costs nothing, and says nothing of whether a dopant dissolves or is shallow."], "caution": "The crystal's structure or ground state is in some doubt; see the notes after the results.", "structure": {"cell": {"a": 4.24, "b": 6.935, "c": 10.683, "beta": 106.6}, "sites": [["La", "4e", 0.0877, 0.1847, 0.361], ["As", "4e", 0.284, 0.6228, 0.4506], ["As", "4e", 0.4649, 0.15, 0.6704]], "relaxed_in": "r²SCAN+rVV10", "starting_structure": "a calculated one from the Materials Project"}, "values": {"host_band_gap_eV": 0.4, "p_type_limit_above_valence_band_eV": -0.97, "n_type_limit_below_conduction_band_eV": -0.66, "growth_for_these_limits": "the best for each doping"}, "ground_state": {"method": "r²SCAN+rVV10", "program": "our DFT code", "energy_above_hull_meV_per_atom": 0, "magnetic_order": "none"}, "notes_on_the_results": {"notes": ["Aligned by the mean electrostatic potential, HSE06's valence-band top lies 0.06 eV below r²SCAN+rVV10's, and its conduction-band bottom 0.06 eV above r²SCAN+rVV10's, whose gap is 0.28 eV with the supercell's settings. The chemical potentials are bounded by the crystal's competing phases, calculated in our DFT code with r²SCAN+rVV10 at 0 K. Any lower form of its own formula is ignored.", "p-type limit: −0.97 eV, counted from the valence-band top into the gap, and so inside the band. Only with the Fermi level there would interstitial As (4+, spin 1/2) cost nothing. This is in the growth that favours p-type doping most, with chemical potentials, counted from the elements at 0 K, of −3.58 eV for La and −0.09 eV for As, in equilibrium with solid LaAs from the Materials Project.", "In that growth, with the Fermi level at the valence-band top, the formation energies, in the order in which the donors would pin it, are 3.87 eV for interstitial As (4+, spin 1/2), 3.33 eV for interstitial As (3+), 2.34 eV for As on La (2+), 4.77 eV for La on As (4+), 7.66 eV for La on As (6+), 8.16 eV for the As₄ vacancy (6+), 4.45 eV for La on As (3+, spin 1/2), 7.65 eV for the As₄ vacancy (5+, spin 1/2), 3.12 eV for interstitial As (2+, spin 1/2), 1.69 eV for the As vacancy (+), 7.06 eV for interstitial La (4+, spin 1/2), 7.53 eV for the As₄ vacancy (4+), 4.01 eV for La on As (2+), 6.33 eV for interstitial La (3+), 2.26 eV for As on La (+, spin 1/2), 7.36 eV for the As₄ vacancy (3+, spin 1/2), 2.49 eV for interstitial As (+) and 7.75 eV for the As₄ vacancy (2+). Where a defect costs more at a greater charge, by these energies it never takes that charge with the Fermi level in the gap. Interstitial As (4+, spin 1/2) has 5 As at 2.52 to 2.74 Å, and one As atom has moved 0.7 Å away from it.", "n-type limit: −0.66 eV, counted from the conduction-band bottom into the gap, and so inside the band. Only with the Fermi level there would As on La (4−) cost nothing. This is in the same growth.", "In that growth, with the Fermi level at the conduction-band bottom, the formation energies, in the order in which the acceptors would pin it, are 2.63 eV for As on La (4−), 2.04 eV for the La vacancy (3−), 2.49 eV for As on La (3−, spin 1/2), 3.06 eV for interstitial As (3−), 2.24 eV for As on La (2−), 2.30 eV for the La vacancy (2−, spin 1/2), 1.22 eV for the As vacancy (−), 1.94 eV for interstitial As (−), 4.58 eV for La on As (2−), 7.45 eV for the As₄ vacancy (2−), 4.27 eV for La on As (−, spin 1/2) and 7.53 eV for the As₄ vacancy (−, spin 1/2). Where a defect costs more at a greater charge, by these energies it never takes that charge with the Fermi level in the gap. For the As₄ vacancy (4−) there is only a rough estimate from PBEsol, by which it would pin the Fermi level later. As on La (4−) has 3 As at 2.44 to 2.62 Å, where La had 9 As at 3.06 to 3.28 Å (of which 6 As are now 3.48 to 4.55 Å away), and lies 1.4 Å off the site.", "The As vacancy (3+), the As vacancy (2+), the As₄ vacancy (8+), the As₄ vacancy (7+), La on As (5+), As on La (4+) and As on La (3+) are left out, since each doesn't hold that charge here, and takes electrons from the valence band or from distant atoms. The As vacancy (3−), the As vacancy (2−), interstitial As (2−), La on As (4−), La on As (3−), As on La (6−), As on La (−) and As on La (5−) are left out, since each doesn't hold that charge here, and gives electrons to the conduction band or to distant atoms. Whether a defect holds a charge was tested only in PBEsol or r²SCAN, so a state that is left out might be held with the Fermi level between r²SCAN's band edge and HSE06's. Both limits lie beyond r²SCAN's own band edges, so such a state could pin the Fermi level sooner. A hole or an electron in a wide orbital that is made of a band's own states is taken to move with that band's edge from r²SCAN to HSE06. The formation energies above include that change, which is 0.23 eV for the As₄ vacancy (2+), 0.12 eV for the As₄ vacancy (4+), 0.12 eV for the As₄ vacancy (3+, spin 1/2), 0.06 eV for interstitial La (4+, spin 1/2), 0.12 eV for interstitial As (+), 0.06 eV for interstitial As (4+, spin 1/2), 0.06 eV for interstitial As (2+, spin 1/2), 0.06 eV for La on As (3+, spin 1/2), 0.06 eV for As on La (+, spin 1/2), 0.06 eV for the La vacancy (2−, spin 1/2), 0.12 eV for the As₄ vacancy (−, spin 1/2), 0.12 eV for La on As (2−) and 0.06 eV for La on As (−, spin 1/2). Far inside a band, a charge state that wasn't calculated can form first. So may one that the defect doesn't hold at the band's edge. Such a limit can therefore be too hopeful, by up to about 1 eV.", "The remaining notes are on the crystal's structure and ground state.", "In r²SCAN+rVV10, a gap as narrow as this crystal's is often half the real one, or less."]}, "run_times": {"this_property": ["Our DFT code, r²SCAN single point, 2 runs (12 atoms): 11 s (36 k-points) and 24 s (126 k-points) on 4 vCPUs (AMD EPYC).", "Our DFT code, r²SCAN single point with band energies, 2 runs (12 atoms, 72 k-points): 12 s (bands at 47 k-points) and 20 s (bands at 157 k-points) on 16 vCPUs (AMD EPYC).", "Our DFT code, r²SCAN single point with band energies (12 atoms, 72 k-points, bands at 10 k-points): 15 s on 4 vCPUs (AMD EPYC).", "Our DFT code, HSE06 single point with band energies (12 atoms, 48 k-points, bands at 7 k-points): 5.4 min on 16 vCPUs (Intel Xeon).", "Our DFT code, r²SCAN single point with band energies (12 atoms, 72 k-points, bands at 4 k-points): 26 s on 4 vCPUs (Intel Xeon).", "Our DFT code, r²SCAN DFPT Γ-point phonons, permittivity and Born charges with their ground state (12 atoms, 72 k-points, further k-points of its own for the field's response): 2.4 min on 16 vCPUs (Intel Xeon).", "pydefect, finite-size charge corrections, 131 runs: 1 to 3 s each on 4 vCPUs (AMD EPYC), summing to 4.4 min.", "Its runs, timed or not, include those on the perfect crystal, and any on an element, but not those behind its hull of competing phases."]}}